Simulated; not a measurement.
{"material": "VIr₃ on SiGe(001)", "family": "metallic compounds on silicon and germanium", "design": {"semiconductor": "SiGe", "face": "(001)", "contact": "VIr3"}, "name": "VIr₃ on SiGe(001)", "semiconductor": "SiGe", "semiconductor_face": "(001)", "contact": "VIr3", "contact_structure": "relaxed from COD 1538096", "contact_space_group": "Pm-3m", "spin": "none, so any magnetic order is left out", "terminating_element": null, "segregated_element": null, "method": "Periodic cells of alternating semiconductor and contact, each with two interfaces and its own orientation of the contact, which takes the strain. The learned potential PET-MAD chose each cell's endings and arrangement. Our DFT code then relaxed all but the semiconductor's middle in r²SCAN (PAW, 480 eV). A barrier joins r²SCAN's Fermi level to the bulk's HSE06 band edges through the electrostatic potential in that middle, with spin–orbit coupling in the valence edge. It and the interface energy are means of the cell's two interfaces. The interface energy is against the bulk semiconductor and the strained contact, whose strain energy is the learned potential's, at the chemical potentials given, which are in the middle of any range that is left free, and against the pure element for any added atoms. That with no reservoir has each cell at the potentials that favour it least, of those that the two crystals allow. A relaxation has settled once its forces are under 0.12 eV/Å and the next step promises under 0.03 eV, or once they are under 0.35 eV/Å and two steps have gained under 0.03 eV.", "check_against_measurements": {"summary": "This method failed its comparison with measurements on such contacts. Against published barriers of 12 compound contacts on Si and Ge, half of them sputtered nitrides and most with one reading, it was 0.30 eV off (root mean square). The difference between two contacts was 0.36 eV off, which is worse than the 0.26 eV of predicting none, and had the right sign in only 7 of 18 pairs that differ by 0.2 eV or more. Three of the nitrides, including the worst miss, had an amorphous layer at the interface, which the calculation lacks, but it fails without them too. SiGe and interface energies are unchecked. So these values are this method's, and aren't known to be a real contact's.", "properties": {}}, "notes": ["every interface is clean and at 0 K; the search lets the outer 3 to 4 Å of each crystal mix, which for a reactive metal can take up most or all of the contact, as that may be only 11 Å thick", "the search is short and can miss the lowest arrangement, and the barriers have no image lowering or band bending", "the k-mesh is shifted to leave out the zone's centre, so states at a band's very edge aren't sampled; a negative barrier means that the Fermi level lies in the band, and its size is rough", "VASP supplied the band edges' small steps from the k-mesh to the true extrema, and the spin–orbit shift", "SiGe is an ordered crystal, which stands for the alloy with equal parts"], "caution": "Some of these results are doubtful; see the notes after them.", "electron_barrier_eV": 0.62, "hole_barrier_eV": 0.41, "hse06_band_gap_eV": 1.03, "interface_energy_J_per_m2": 0.45, "interface_energy_with_no_reservoir_J_per_m2": 0.82, "values_are": "means over the cells", "cells_without_a_result": 0, "barrier_standard_error_eV": 0.07, "barrier_standard_error_is": "from the 0.14 eV by which such a contact's cells usually scatter", "chemical_potentials_against_the_elements_eV": {"Si": 0.01, "Ge": 0.01, "V": -1.08, "Ir": -0.35}, "cells": [{"contact_face": "(100)", "contact_strains_percent": [2.9, 2.9], "area_angstrom2": 61.5, "formula": "Ge32Ir44Si36V12", "electron_barrier_eV": 0.55, "hole_barrier_eV": 0.49, "interface_energy_J_per_m2": 0.07, "k_mesh": [4, 4, 1], "largest_force_eV_per_angstrom": 0.087, "relaxation_settled": true, "thickest_mixed_layer_angstrom": 0.0, "contact_atoms": 56, "contact_atoms_over_3.6_angstrom_from_the_semiconductors": 32, "structure_from_the_learned_potential": {"lattice_angstrom": [[7.841, 0.0, 0.0], [0.0, 7.841, 0.0], [-3.92, -3.924, 36.226]], "species": ["Ir", "Ir", "Ir", "Ir", "V", "V", "V", "V", "Ir", "Ir", "Ir", "Ir", "Ir", "Ir", "Ir", "Ir", "Si", "Si", "Si", "Si", "Ge", "Ge", "Ge", "Ge", "Si", "Si", "Si", "Si", "Ge", "Ge", "Ge", "Ge", "Si", "Si", "Si", "Si", "Ge", "Ge", "Ge", "Ge", "Si", "Si", "Si", "Si", "Ge", "Ge", "Ge", "Ge", "Si", "Si", "Si", "Si", "Ge", "Ge", "Ge", "Ge", "Si", "Si", "Si", "Si", "Ge", "Ge", "Ge", "Ge", "Si", "Si", "Si", "Si", "Ge", "Ge", "Ge", "Ge", "Si", "Si", "Si", "Si", "Ge", "Ge", "Ge", "Ge", "Si", "Si", "Si", "Si", "Ir", "Ir", "Ir", "Ir", "Ir", "Ir", "Ir", "Ir", "V", "V", "V", "V", "Ir", "Ir", "Ir", "Ir", "Ir", "Ir", "Ir", "Ir", "Ir", "Ir", "Ir", "Ir", "V", "V", "V", "V", "Ir", "Ir", "Ir", "Ir", "Ir", "Ir", "Ir", "Ir", "Ir", "Ir", "Ir", "Ir"], "cartesian_positions_angstrom": [[7.834, 7.846, -15.092], [3.914, 7.844, -15.092], [7.835, 3.924, -15.092], [3.913, 3.926, -15.092], [5.883, 1.96, -14.997], [5.881, 5.882, -14.997], [1.963, 5.881, -14.997], [1.96, 1.961, -14.997], [5.876, 3.924, -13.252], [1.956, 7.845, -13.252], [5.876, 7.845, -13.251], [1.956, 3.924, -13.251], [3.918, 1.964, -13.208], [7.839, 5.884, -13.208], [7.839, 1.964, -13.206], [3.918, 5.884, -13.206], [3.913, 3.924, -11.823], [7.833, 3.925, -11.823], [7.834, 7.844, -11.823], [3.913, 7.846, -11.823], [3.923, 5.884, -10.388], [7.843, 1.963, -10.388], [7.843, 5.884, -10.387], [3.923, 1.963, -10.387], [5.882, 5.886, -9.034], [1.962, 5.886, -9.034], [5.883, 1.966, -9.034], [1.962, 1.966, -9.034], [5.882, 7.846, -7.637], [1.961, 7.846, -7.638], [5.882, 3.925, -7.637], [1.961, 3.925, -7.637], [3.92, 3.922, -6.243], [3.92, 0.002, -6.244], [0.0, 3.922, -6.243], [0.0, 0.002, -6.243], [3.921, 5.881, -4.852], [3.921, 1.96, -4.852], [0.0, 5.881, -4.852], [0.0, 1.96, -4.852], [5.881, 1.96, -3.465], [5.881, 5.881, -3.465], [1.96, 1.96, -3.465], [1.96, 5.881, -3.465], [5.881, 3.921, -2.079], [5.881, 0.0, -2.079], [1.96, 3.921, -2.079], [1.96, 0.0, -2.079], [0.0, 0.0, -0.693], [0.0, 3.921, -0.693], [3.921, 0.0, -0.693], [3.921, 3.921, -0.693], [0.0, 1.96, 0.693], [0.0, 5.881, 0.693], [3.921, 1.96, 0.693], [3.921, 5.881, 0.693], [1.96, 5.881, 2.079], [1.96, 1.96, 2.079], [5.881, 5.881, 2.079], [5.881, 1.96, 2.079], [1.96, 0.0, 3.465], [1.96, 3.921, 3.465], [5.881, 0.0, 3.465], [5.881, 3.921, 3.465], [3.921, 3.921, 4.852], [3.921, 0.0, 4.852], [7.841, 3.921, 4.852], [7.841, 0.0, 4.852], [3.922, 5.88, 6.248], [3.922, 1.959, 6.248], [7.842, 5.88, 6.247], [7.842, 1.959, 6.247], [1.96, 1.953, 7.643], [5.881, 1.954, 7.643], [5.881, 5.874, 7.643], [1.96, 5.874, 7.643], [5.882, 7.833, 8.997], [1.962, 3.912, 8.997], [5.882, 3.912, 8.997], [1.962, 7.833, 8.997], [3.918, 7.841, 10.429], [7.838, 7.84, 10.429], [7.838, 3.92, 10.429], [3.917, 3.92, 10.429], [5.878, 3.918, 11.813], [1.957, 7.839, 11.813], [1.957, 3.918, 11.814], [5.878, 7.839, 11.814], [3.918, 5.88, 11.856], [7.838, 1.959, 11.856], [3.918, 1.959, 11.856], [7.838, 5.88, 11.856], [5.879, 5.873, 13.601], [1.958, 1.952, 13.601], [5.88, 1.954, 13.601], [1.959, 5.874, 13.601], [7.835, 3.92, 13.7], [3.916, 3.921, 13.7], [7.836, 7.841, 13.7], [3.915, 7.841, 13.7], [3.915, 1.963, 15.562], [3.915, 5.884, 15.562], [7.836, 1.963, 15.562], [7.836, 5.884, 15.562], [1.955, 3.924, 15.556], [1.955, 0.003, 15.556], [5.876, 3.924, 15.556], [5.876, 0.003, 15.556], [1.963, 1.952, 17.414], [1.961, 5.873, 17.414], [5.882, 1.952, 17.414], [5.884, 5.873, 17.414], [3.913, 3.922, 17.418], [3.913, 0.002, 17.418], [7.833, 3.923, 17.418], [7.833, 0.002, 17.418], [3.915, 1.964, 19.278], [3.915, 5.885, 19.277], [7.836, 1.964, 19.277], [7.836, 5.885, 19.278], [1.955, 3.925, 19.274], [1.955, 0.005, 19.274], [5.876, 3.925, 19.274], [5.876, 0.005, 19.274]]}, "structure_relaxed_in_r2scan": {"lattice_angstrom": [[7.841, 0.0, 0.0], [0.0, 7.841, 0.0], [-3.922, -3.924, 36.16]], "species": ["Ir", "Ir", "Ir", "Ir", "V", "V", "V", "V", "Ir", "Ir", "Ir", "Ir", "Ir", "Ir", "Ir", "Ir", "Si", "Si", "Si", "Si", "Ge", "Ge", "Ge", "Ge", "Si", "Si", "Si", "Si", "Ge", "Ge", "Ge", "Ge", "Si", "Si", "Si", "Si", "Ge", "Ge", "Ge", "Ge", "Si", "Si", "Si", "Si", "Ge", "Ge", "Ge", "Ge", "Si", "Si", "Si", "Si", "Ge", "Ge", "Ge", "Ge", "Si", "Si", "Si", "Si", "Ge", "Ge", "Ge", "Ge", "Si", "Si", "Si", "Si", "Ge", "Ge", "Ge", "Ge", "Si", "Si", "Si", "Si", "Ge", "Ge", "Ge", "Ge", "Si", "Si", "Si", "Si", "Ir", "Ir", "Ir", "Ir", "Ir", "Ir", "Ir", "Ir", "V", "V", "V", "V", "Ir", "Ir", "Ir", "Ir", "Ir", "Ir", "Ir", "Ir", "Ir", "Ir", "Ir", "Ir", "V", "V", "V", "V", "Ir", "Ir", "Ir", "Ir", "Ir", "Ir", "Ir", "Ir", "Ir", "Ir", "Ir", "Ir"], "cartesian_positions_angstrom": [[7.84, 7.844, -15.08], [3.919, 7.844, -15.08], [7.84, 3.923, -15.08], [3.919, 3.923, -15.08], [5.878, 1.963, -14.924], [5.879, 5.884, -14.924], [1.958, 5.884, -14.924], [1.958, 1.963, -14.924], [5.879, 3.923, -13.252], [1.958, 7.844, -13.252], [5.879, 7.844, -13.252], [1.958, 3.923, -13.252], [3.917, 1.963, -13.209], [7.838, 5.883, -13.209], [7.838, 1.963, -13.209], [3.917, 5.883, -13.209], [3.92, 3.923, -11.808], [7.84, 3.923, -11.808], [7.84, 7.844, -11.808], [3.92, 7.844, -11.808], [3.919, 5.883, -10.397], [7.839, 1.962, -10.397], [7.839, 5.883, -10.397], [3.919, 1.962, -10.397], [5.879, 5.884, -9.04], [1.959, 5.884, -9.04], [5.879, 1.963, -9.04], [1.959, 1.963, -9.04], [5.88, 7.843, -7.647], [1.96, 7.843, -7.648], [5.88, 3.923, -7.648], [1.96, 3.923, -7.648], [3.92, 3.921, -6.25], [3.92, 0.001, -6.25], [-0.0, 3.921, -6.25], [-0.0, 0.001, -6.25], [3.921, 5.881, -4.852], [3.921, 1.96, -4.852], [0.0, 5.881, -4.852], [0.0, 1.96, -4.852], [5.881, 1.96, -3.465], [5.881, 5.881, -3.465], [1.96, 1.96, -3.465], [1.96, 5.881, -3.465], [5.881, 3.921, -2.079], [5.881, 0.0, -2.079], [1.96, 3.921, -2.079], [1.96, 0.0, -2.079], [0.0, 0.0, -0.693], [0.0, 3.921, -0.693], [3.921, 0.0, -0.693], [3.921, 3.921, -0.693], [0.0, 1.96, 0.693], [0.0, 5.881, 0.693], [3.921, 1.96, 0.693], [3.921, 5.881, 0.693], [1.96, 5.881, 2.079], [1.96, 1.96, 2.079], [5.881, 5.881, 2.079], [5.881, 1.96, 2.079], [1.96, 0.0, 3.465], [1.96, 3.921, 3.465], [5.881, 0.0, 3.465], [5.881, 3.921, 3.465], [3.921, 3.921, 4.852], [3.921, 0.0, 4.852], [7.841, 3.921, 4.852], [7.841, 0.0, 4.852], [3.922, 5.881, 6.255], [3.922, 1.96, 6.255], [7.842, 5.881, 6.256], [7.842, 1.96, 6.256], [1.961, 1.96, 7.65], [5.881, 1.96, 7.65], [5.881, 5.881, 7.65], [1.961, 5.881, 7.65], [5.88, 7.841, 9.01], [1.96, 3.92, 9.01], [5.88, 3.92, 9.01], [1.96, 7.841, 9.01], [3.918, 7.839, 10.425], [7.839, 7.839, 10.425], [7.839, 3.919, 10.425], [3.918, 3.918, 10.425], [5.879, 3.92, 11.827], [1.958, 7.841, 11.827], [1.958, 3.92, 11.826], [5.879, 7.841, 11.826], [3.918, 5.88, 11.871], [7.838, 1.959, 11.871], [3.918, 1.959, 11.871], [7.838, 5.88, 11.871], [5.879, 5.881, 13.545], [1.958, 1.96, 13.545], [5.879, 1.96, 13.545], [1.959, 5.881, 13.545], [7.838, 3.919, 13.699], [3.918, 3.919, 13.699], [7.838, 7.84, 13.699], [3.918, 7.84, 13.699], [3.916, 1.959, 15.543], [3.916, 5.88, 15.543], [7.837, 1.959, 15.543], [7.837, 5.88, 15.543], [1.957, 3.921, 15.55], [1.957, 0.0, 15.55], [5.878, 3.921, 15.55], [5.878, 0.0, 15.55], [1.958, 1.96, 17.391], [1.958, 5.88, 17.391], [5.878, 1.96, 17.391], [5.878, 5.88, 17.391], [3.917, 3.92, 17.39], [3.916, 0.0, 17.39], [7.837, 3.921, 17.39], [7.837, -0.0, 17.39], [3.916, 1.96, 19.231], [3.916, 5.88, 19.231], [7.837, 1.96, 19.231], [7.837, 5.88, 19.231], [1.957, 3.922, 19.239], [1.957, 0.001, 19.239], [5.878, 3.922, 19.239], [5.878, 0.001, 19.239]]}}, {"contact_face": "(100)", "contact_strains_percent": [2.9, 2.9], "area_angstrom2": 76.9, "formula": "Ge42Ir56Si46V15", "electron_barrier_eV": 0.6, "hole_barrier_eV": 0.44, "interface_energy_J_per_m2": 0.37, "rough_electron_barriers_at_the_semiconductors_upper_and_lower_faces_from_the_field_in_its_middle_eV": [0.43, 0.77], "depth_of_the_deepest_atom_whose_bonding_differs_from_the_bulks_angstrom": 4.0, "k_mesh": [4, 4, 1], "largest_force_eV_per_angstrom": 0.11, "relaxation_settled": true, "thickest_mixed_layer_angstrom": 1.9, "contact_atoms": 71, "contact_atoms_over_3.6_angstrom_from_the_semiconductors": 37, "structure_from_the_learned_potential": {"lattice_angstrom": [[3.921, 7.841, 0.0], [-7.841, 3.921, 0.0], [3.781, 0.89, 36.826]], "species": ["V", "Ir", "V", "Ir", "Ir", "V", "Ir", "V", "V", "Ir", "Ir", "Ir", "Ir", "Ir", "Ir", "Ir", "Ir", "Ir", "Ir", "Ir", "Si", "Si", "Si", "Si", "Si", "Si", "Ge", "Ge", "Ge", "Ir", "Ge", "Ge", "Ge", "Ge", "Ge", "Si", "Si", "Si", "Si", "Si", "Ge", "Ge", "Ge", "Ge", "Ge", "Si", "Si", "Si", "Si", "Si", "Ge", "Ge", "Ge", "Ge", "Ge", "Si", "Si", "Si", "Si", "Si", "Ge", "Ge", "Ge", "Ge", "Ge", "Si", "Si", "Si", "Si", "Si", "Ge", "Ge", "Ge", "Ge", "Ge", "Si", "Si", "Si", "Si", "Si", "Ge", "Ge", "Ge", "Ge", "Ge", "Si", "Si", "Si", "Si", "Si", "Ge", "Ge", "Ge", "Ge", "Ge", "Si", "Ge", "Si", "Si", "Si", "Si", "Ge", "Ge", "Ge", "Si", "Si", "Si", "Si", "Si", "Ir", "Ir", "Ir", "Ir", "Ir", "Ir", "Ir", "Ir", "Ir", "Ir", "V", "V", "V", "V", "V", "Ir", "Ir", "Ir", "Ir", "Ir", "Ir", "Ir", "Ir", "Ir", "Ir", "Ir", "Ir", "Ir", "Ir", "Ir", "V", "V", "V", "V", "V", "Ir", "Ir", "Ir", "Ir", "Ir", "Ir", "Ir", "Ir", "Ir", "Ir", "Ir", "Ir", "Ir", "Ir", "Ir"], "cartesian_positions_angstrom": [[-1.797, 8.698, -16.126], [-5.282, 3.663, -16.07], [-2.447, 3.234, -16.123], [1.048, 8.245, -16.064], [0.208, 2.9, -16.027], [-4.854, 6.333, -16.074], [-4.488, 9.102, -16.004], [0.643, 5.569, -16.069], [3.749, 7.908, -16.055], [-2.15, 5.943, -15.99], [-0.164, 9.872, -14.43], [-6.472, 5.218, -14.251], [-1.373, 1.646, -14.212], [-2.866, 10.278, -14.168], [-0.542, 7.146, -14.152], [2.207, 6.737, -14.108], [-3.261, 7.568, -14.056], [-3.738, 4.758, -14.062], [-0.995, 4.356, -14.001], [1.789, 4.009, -13.924], [-2.763, 3.032, -12.705], [-4.816, 6.362, -12.675], [0.157, 2.641, -12.672], [-1.453, 8.837, -12.683], [-4.373, 9.245, -12.654], [0.559, 5.595, -12.652], [-5.811, 3.801, -12.416], [1.315, 8.211, -12.381], [-2.128, 5.989, -12.377], [0.082, 9.592, -10.807], [-3.978, 9.167, -10.275], [-4.025, 6.584, -10.263], [0.015, 2.727, -10.263], [0.085, 5.278, -10.254], [-4.547, 3.978, -10.353], [-1.802, 9.614, -9.265], [-2.075, 1.994, -9.237], [-1.952, 5.897, -9.041], [1.989, 5.809, -8.92], [-5.957, 6.015, -8.9], [2.009, 7.906, -7.733], [-5.907, 3.842, -7.736], [-2.053, 3.885, -7.68], [-1.87, 7.837, -7.62], [1.946, 3.959, -7.422], [0.079, 7.847, -6.26], [-3.973, 3.918, -6.269], [-3.856, 7.842, -6.213], [0.0, -0.006, -6.284], [-0.099, 3.925, -6.223], [-3.921, 1.96, -4.852], [-3.921, 5.881, -4.852], [-3.921, 9.802, -4.852], [0.0, 1.96, -4.852], [0.0, 5.881, -4.852], [1.96, 5.881, -3.465], [-1.96, 1.96, -3.465], [-1.96, 5.881, -3.465], [-1.96, 9.802, -3.465], [-5.881, 5.881, -3.465], [1.96, 7.841, -2.079], [-1.96, 3.921, -2.079], [-1.96, 7.841, -2.079], [-5.881, 3.921, -2.079], [1.96, 3.921, -2.079], [-3.921, 7.841, -0.693], [0.0, 0.0, -0.693], [0.0, 3.921, -0.693], [0.0, 7.841, -0.693], [-3.921, 3.921, -0.693], [-3.921, 9.802, 0.693], [0.0, 1.96, 0.693], [0.0, 5.881, 0.693], [-3.921, 1.96, 0.693], [-3.921, 5.881, 0.693], [-1.96, 5.881, 2.079], [-1.96, 9.802, 2.079], [-5.881, 5.881, 2.079], [1.96, 5.881, 2.079], [-1.96, 1.96, 2.079], [-1.96, 7.841, 3.465], [-5.881, 3.921, 3.465], [1.96, 3.921, 3.465], [1.96, 7.841, 3.465], [-1.96, 3.921, 3.465], [0.0, 3.921, 4.852], [0.0, 7.841, 4.852], [-3.921, 3.921, 4.852], [-3.921, 7.841, 4.852], [0.0, 0.0, 4.852], [0.046, 5.877, 6.245], [-3.9, 1.957, 6.189], [-4.001, 5.798, 6.306], [-3.899, 9.901, 6.351], [0.025, 1.963, 6.209], [-1.934, 5.442, 7.547], [-1.946, 1.335, 7.507], [1.935, 6.701, 7.569], [-2.195, 7.622, 8.158], [-1.803, 9.835, 7.687], [-6.016, 6.079, 7.746], [1.332, 3.978, 9.575], [-3.816, 7.638, 9.901], [-6.711, 5.009, 9.818], [-1.681, 4.593, 9.871], [-1.136, 7.302, 10.128], [1.805, 6.753, 9.924], [-0.968, 10.166, 9.988], [-1.883, 1.785, 9.877], [0.497, 8.455, 11.277], [0.093, 5.655, 11.258], [-3.088, 3.339, 11.31], [-0.291, 2.945, 11.196], [3.234, 8.033, 11.346], [-2.68, 6.059, 11.533], [-4.999, 9.187, 11.444], [-2.267, 8.842, 11.606], [-5.408, 6.448, 11.496], [-5.803, 3.708, 11.648], [-1.868, 1.772, 13.266], [-1.09, 7.22, 13.304], [1.296, 4.088, 13.283], [-3.535, 10.397, 13.301], [-4.222, 4.875, 13.31], [1.643, 6.872, 13.245], [-1.443, 4.438, 13.256], [-0.582, 9.97, 13.314], [-7.05, 5.376, 13.285], [-3.876, 7.623, 13.345], [-2.639, 6.062, 15.166], [-5.036, 9.218, 15.174], [0.495, 8.416, 15.176], [-5.799, 3.723, 15.142], [-0.316, 2.939, 15.206], [0.085, 5.677, 15.154], [-2.252, 8.813, 15.153], [3.206, 8.034, 15.164], [-3.026, 3.328, 15.187], [-5.422, 6.464, 15.201], [-1.093, 7.239, 17.014], [-3.423, 10.383, 17.014], [-1.864, 1.751, 17.036], [-4.229, 4.879, 17.011], [1.255, 4.101, 17.031], [-1.481, 4.518, 17.059], [-3.835, 7.658, 17.028], [1.64, 6.854, 17.043], [-0.691, 9.989, 17.026], [-6.981, 5.259, 17.048], [-2.667, 6.105, 18.913], [-5.016, 9.223, 18.91], [0.471, 8.423, 18.93], [-5.792, 3.697, 18.9], [-0.303, 2.929, 18.924], [0.081, 5.701, 18.922], [-2.268, 8.827, 18.921], [3.214, 8.008, 18.928], [-3.059, 3.329, 18.916], [-5.397, 6.47, 18.91]]}, "structure_relaxed_in_r2scan": {"lattice_angstrom": [[3.921, 7.841, 0.0], [-7.841, 3.921, 0.0], [3.746, 0.952, 36.749]], "species": ["V", "Ir", "V", "Ir", "Ir", "V", "Ir", "V", "V", "Ir", "Ir", "Ir", "Ir", "Ir", "Ir", "Ir", "Ir", "Ir", "Ir", "Ir", "Si", "Si", "Si", "Si", "Si", "Si", "Ge", "Ge", "Ge", "Ir", "Ge", "Ge", "Ge", "Ge", "Ge", "Si", "Si", "Si", "Si", "Si", "Ge", "Ge", "Ge", "Ge", "Ge", "Si", "Si", "Si", "Si", "Si", "Ge", "Ge", "Ge", "Ge", "Ge", "Si", "Si", "Si", "Si", "Si", "Ge", "Ge", "Ge", "Ge", "Ge", "Si", "Si", "Si", "Si", "Si", "Ge", "Ge", "Ge", "Ge", "Ge", "Si", "Si", "Si", "Si", "Si", "Ge", "Ge", "Ge", "Ge", "Ge", "Si", "Si", "Si", "Si", "Si", "Ge", "Ge", "Ge", "Ge", "Ge", "Si", "Ge", "Si", "Si", "Si", "Si", "Ge", "Ge", "Ge", "Si", "Si", "Si", "Si", "Si", "Ir", "Ir", "Ir", "Ir", "Ir", "Ir", "Ir", "Ir", "Ir", "Ir", "V", "V", "V", "V", "V", "Ir", "Ir", "Ir", "Ir", "Ir", "Ir", "Ir", "Ir", "Ir", "Ir", "Ir", "Ir", "Ir", "Ir", "Ir", "V", "V", "V", "V", "V", "Ir", "Ir", "Ir", "Ir", "Ir", "Ir", "Ir", "Ir", "Ir", "Ir", "Ir", "Ir", "Ir", "Ir", "Ir"], "cartesian_positions_angstrom": [[-1.778, 8.619, -16.082], [-5.229, 3.606, -16.03], [-2.411, 3.152, -16.081], [1.078, 8.193, -16.046], [0.254, 2.815, -16.001], [-4.838, 6.257, -16.034], [-4.428, 9.06, -15.989], [0.702, 5.494, -16.034], [3.795, 7.845, -15.999], [-2.129, 5.869, -15.964], [-0.13, 9.798, -14.408], [-6.426, 5.15, -14.204], [-1.333, 1.581, -14.178], [-2.815, 10.206, -14.12], [-0.5, 7.063, -14.188], [2.227, 6.653, -14.108], [-3.224, 7.497, -14.056], [-3.71, 4.691, -13.997], [-0.96, 4.286, -14.024], [1.825, 3.934, -13.827], [-2.764, 2.933, -12.675], [-4.725, 6.318, -12.578], [0.184, 2.582, -12.629], [-1.392, 8.697, -12.664], [-4.336, 9.196, -12.626], [0.547, 5.541, -12.622], [-5.77, 3.759, -12.331], [1.437, 8.133, -12.342], [-2.08, 5.916, -12.354], [0.086, 9.441, -10.804], [-4.008, 9.142, -10.256], [-4.038, 6.617, -10.195], [-0.0, 2.748, -10.238], [0.037, 5.294, -10.234], [-4.43, 3.838, -10.182], [-1.849, 9.589, -9.286], [-2.071, 2.009, -9.226], [-1.986, 5.921, -9.01], [1.954, 5.83, -8.914], [-5.966, 6.081, -8.874], [1.986, 7.922, -7.732], [-5.911, 3.887, -7.772], [-2.068, 3.901, -7.668], [-1.882, 7.859, -7.598], [1.927, 4.001, -7.399], [0.072, 7.856, -6.248], [-3.987, 3.921, -6.265], [-3.873, 7.85, -6.201], [-0.012, -0.005, -6.294], [-0.104, 3.929, -6.208], [-3.921, 1.96, -4.852], [-3.921, 5.881, -4.852], [-3.921, 9.802, -4.852], [0.0, 1.96, -4.852], [0.0, 5.881, -4.852], [1.96, 5.881, -3.465], [-1.96, 1.96, -3.465], [-1.96, 5.881, -3.465], [-1.96, 9.802, -3.465], [-5.881, 5.881, -3.465], [1.96, 7.841, -2.079], [-1.96, 3.921, -2.079], [-1.96, 7.841, -2.079], [-5.881, 3.921, -2.079], [1.96, 3.921, -2.079], [-3.921, 7.841, -0.693], [0.0, 0.0, -0.693], [0.0, 3.921, -0.693], [0.0, 7.841, -0.693], [-3.921, 3.921, -0.693], [-3.921, 9.802, 0.693], [0.0, 1.96, 0.693], [0.0, 5.881, 0.693], [-3.921, 1.96, 0.693], [-3.921, 5.881, 0.693], [-1.96, 5.881, 2.079], [-1.96, 9.802, 2.079], [-5.881, 5.881, 2.079], [1.96, 5.881, 2.079], [-1.96, 1.96, 2.079], [-1.96, 7.841, 3.465], [-5.881, 3.921, 3.465], [1.96, 3.921, 3.465], [1.96, 7.841, 3.465], [-1.96, 3.921, 3.465], [0.0, 3.921, 4.852], [0.0, 7.841, 4.852], [-3.921, 3.921, 4.852], [-3.921, 7.841, 4.852], [0.0, 0.0, 4.852], [0.049, 5.881, 6.258], [-3.902, 1.958, 6.184], [-4.006, 5.793, 6.311], [-3.905, 9.901, 6.36], [0.016, 1.97, 6.206], [-1.94, 5.391, 7.548], [-1.949, 1.345, 7.496], [1.938, 6.718, 7.574], [-2.178, 7.589, 8.136], [-1.805, 9.811, 7.678], [-6.02, 6.069, 7.738], [1.361, 3.974, 9.533], [-3.785, 7.632, 9.919], [-6.71, 5.026, 9.825], [-1.692, 4.601, 9.87], [-1.12, 7.301, 10.098], [1.811, 6.748, 9.922], [-0.976, 10.144, 9.986], [-1.885, 1.775, 9.849], [0.5, 8.458, 11.249], [0.095, 5.658, 11.25], [-3.075, 3.326, 11.309], [-0.276, 2.944, 11.112], [3.227, 8.035, 11.358], [-2.658, 6.062, 11.534], [-5.0, 9.186, 11.46], [-2.254, 8.825, 11.593], [-5.401, 6.458, 11.508], [-5.804, 3.704, 11.618], [-1.867, 1.768, 13.267], [-1.097, 7.217, 13.304], [1.307, 4.083, 13.275], [-3.518, 10.394, 13.267], [-4.246, 4.868, 13.269], [1.652, 6.871, 13.245], [-1.423, 4.424, 13.245], [-0.581, 9.98, 13.306], [-7.026, 5.363, 13.286], [-3.858, 7.628, 13.348], [-2.614, 6.068, 15.141], [-5.047, 9.199, 15.145], [0.507, 8.416, 15.155], [-5.79, 3.72, 15.135], [-0.321, 2.919, 15.184], [0.089, 5.671, 15.136], [-2.232, 8.803, 15.131], [3.213, 8.028, 15.145], [-3.019, 3.331, 15.169], [-5.421, 6.457, 15.175], [-1.086, 7.23, 16.981], [-3.43, 10.389, 16.997], [-1.87, 1.756, 17.011], [-4.228, 4.867, 16.985], [1.267, 4.111, 17.009], [-1.48, 4.512, 17.03], [-3.824, 7.648, 16.996], [1.648, 6.84, 17.015], [-0.681, 9.992, 16.999], [-6.976, 5.255, 17.023], [-2.651, 6.105, 18.887], [-5.005, 9.211, 18.878], [0.477, 8.414, 18.899], [-5.796, 3.682, 18.868], [-0.298, 2.924, 18.904], [0.078, 5.7, 18.891], [-2.256, 8.815, 18.897], [3.227, 7.985, 18.896], [-3.043, 3.318, 18.888], [-5.395, 6.478, 18.877]]}}, {"contact_face": "(110)", "contact_strains_percent": [2.9, -3.0], "area_angstrom2": 61.5, "formula": "Ge32Ir52Si34V15", "electron_barrier_eV": 0.78, "hole_barrier_eV": 0.25, "interface_energy_J_per_m2": 0.65, "rough_electron_barriers_at_the_semiconductors_upper_and_lower_faces_from_the_field_in_its_middle_eV": [0.68, 0.88], "depth_of_the_deepest_atom_whose_bonding_differs_from_the_bulks_angstrom": 6.9, "k_mesh": [6, 2, 1], "largest_force_eV_per_angstrom": 0.086, "relaxation_settled": true, "thickest_mixed_layer_angstrom": 2.6, "contact_atoms": 67, "contact_atoms_over_3.6_angstrom_from_the_semiconductors": 37, "structure_from_the_learned_potential": {"lattice_angstrom": [[3.921, 3.921, 0.0], [-7.841, 7.841, 0.0], [-0.19, 1.028, 37.073]], "species": ["Ir", "Ir", "Ir", "Ir", "Ir", "Ir", "V", "Ir", "V", "V", "Ir", "Ir", "Si", "Ir", "Ir", "Ir", "Ir", "Ir", "Si", "Si", "Si", "Ge", "Ir", "Ge", "Ir", "Ge", "Ge", "Si", "Si", "Si", "Si", "Ge", "Ge", "Ge", "Ge", "Si", "Si", "Si", "Si", "Ge", "Ge", "Ge", "Ge", "Si", "Si", "Si", "Si", "Ge", "Ge", "Ge", "Ge", "Si", "Si", "Si", "Si", "Ge", "Ge", "Ge", "Ge", "Si", "Si", "Si", "Si", "Ge", "Ge", "Ge", "Ge", "Si", "Si", "Si", "Si", "Si", "Ge", "Ge", "Ge", "Ge", "Si", "Ge", "Si", "Ir", "Ir", "Ge", "Ge", "Si", "Ge", "Ir", "Ir", "Ir", "Ir", "Si", "Si", "Ir", "Ir", "Ir", "V", "V", "V", "Ir", "Ir", "Ir", "Ir", "Ir", "Ir", "V", "V", "V", "Ir", "Ir", "Ir", "Ir", "Ir", "Ir", "Ir", "Ir", "Ir", "V", "V", "V", "Ir", "Ir", "Ir", "Ir", "Ir", "Ir", "Ir", "Ir", "Ir", "V", "V", "V", "Ir", "Ir", "Ir"], "cartesian_positions_angstrom": [[-2.778, 5.51, -15.785], [1.742, 4.887, -15.775], [-0.855, 7.417, -15.76], [-5.353, 8.161, -15.762], [-0.127, 2.906, -15.765], [-3.387, 10.035, -15.72], [0.074, 0.509, -14.558], [2.177, 2.652, -14.507], [-2.243, 3.11, -14.447], [-5.169, 5.942, -14.392], [-0.554, 5.125, -14.316], [-3.156, 7.696, -14.23], [-2.676, 5.56, -13.222], [-0.347, 7.736, -13.184], [-5.624, 8.272, -13.08], [1.788, 4.969, -12.977], [0.068, 2.665, -12.962], [-3.538, 10.115, -12.962], [-0.048, 0.415, -11.926], [-2.059, 8.709, -11.926], [-0.401, 4.626, -11.9], [-4.282, 7.393, -11.249], [-1.683, 6.423, -11.169], [0.878, 6.612, -11.066], [-4.042, 5.045, -10.602], [0.152, 2.189, -10.371], [-3.875, 9.866, -10.387], [-5.724, 5.735, -9.098], [-1.835, 2.072, -9.054], [-2.346, 5.8, -9.009], [-5.792, 9.853, -9.002], [-5.83, 7.788, -7.701], [1.994, 3.987, -7.663], [-2.057, 7.779, -7.618], [-1.949, 3.925, -7.589], [3.964, 3.926, -6.279], [0.029, 3.937, -6.243], [-3.963, 3.895, -6.264], [-3.957, 7.848, -6.21], [0.0, 1.96, -4.852], [0.0, 5.881, -4.852], [-3.921, 5.881, -4.852], [-3.921, 9.802, -4.852], [-1.96, 9.802, -3.465], [1.96, 1.96, -3.465], [-1.96, 1.96, -3.465], [-1.96, 5.881, -3.465], [-5.881, 7.841, -2.079], [1.96, 3.921, -2.079], [-1.96, 3.921, -2.079], [-1.96, 7.841, -2.079], [-3.921, 3.921, -0.693], [-3.921, 7.841, -0.693], [3.921, 3.921, -0.693], [0.0, 3.921, -0.693], [-3.921, 5.881, 0.693], [-3.921, 9.802, 0.693], [0.0, 1.96, 0.693], [0.0, 5.881, 0.693], [-1.96, 1.96, 2.079], [-1.96, 5.881, 2.079], [-5.881, 5.881, 2.079], [1.96, 1.96, 2.079], [-1.96, 3.921, 3.465], [-1.96, 7.841, 3.465], [-5.881, 7.841, 3.465], [1.96, 3.921, 3.465], [3.921, 3.921, 4.852], [0.0, 3.921, 4.852], [0.0, 7.841, 4.852], [-3.921, 7.841, 4.852], [-1.644, 9.737, 7.141], [-0.507, 1.918, 6.397], [0.702, 5.917, 6.291], [-3.508, 5.9, 5.997], [-3.867, 9.822, 6.226], [-1.622, 4.616, 7.006], [-1.69, 7.807, 8.451], [-4.691, 10.212, 8.489], [-0.31, 5.622, 8.624], [-3.212, 6.011, 8.519], [1.516, 4.054, 8.938], [-2.912, 3.708, 9.025], [0.012, 1.415, 9.134], [-5.377, 7.032, 9.171], [-5.648, 9.129, 10.357], [-3.598, 11.073, 10.422], [2.033, 6.08, 10.47], [-0.764, 8.804, 10.56], [-0.352, 4.009, 10.698], [-2.794, 6.723, 10.741], [-0.666, 6.181, 11.591], [1.845, 3.602, 11.658], [-3.292, 8.776, 11.823], [0.056, 1.541, 11.928], [-2.69, 4.194, 12.021], [-5.332, 6.932, 11.922], [-3.649, 11.121, 13.148], [-1.011, 8.461, 13.192], [1.617, 5.873, 13.159], [-5.55, 9.203, 13.152], [-2.917, 6.504, 13.222], [-0.339, 3.978, 13.23], [1.908, 3.564, 14.557], [-0.646, 6.22, 14.531], [-3.31, 8.781, 14.535], [-0.016, 1.651, 14.519], [-2.65, 4.22, 14.564], [-5.249, 6.867, 14.498], [-5.576, 9.144, 15.878], [-0.36, 3.907, 15.915], [-2.981, 6.52, 15.908], [-3.617, 11.104, 15.884], [1.611, 5.855, 15.894], [-1.024, 8.502, 15.903], [-0.025, 1.605, 17.252], [-2.655, 4.221, 17.277], [-5.265, 6.848, 17.258], [1.938, 3.581, 17.244], [-0.679, 6.207, 17.252], [-3.301, 8.818, 17.253], [-3.62, 11.096, 18.609], [1.61, 5.873, 18.601], [-1.012, 8.497, 18.608], [-5.591, 9.139, 18.606], [-0.346, 3.903, 18.611], [-2.984, 6.528, 18.589], [1.952, 3.589, 19.951], [-0.724, 6.197, 19.943], [-3.284, 8.774, 20.014], [-0.025, 1.618, 19.973], [-2.638, 4.265, 19.962], [-5.246, 6.859, 19.989]]}, "structure_relaxed_in_r2scan": {"lattice_angstrom": [[3.921, 3.921, 0.0], [-7.841, 7.841, 0.0], [-0.194, 1.034, 37.013]], "species": ["Ir", "Ir", "Ir", "Ir", "Ir", "Ir", "V", "Ir", "V", "V", "Ir", "Ir", "Si", "Ir", "Ir", "Ir", "Ir", "Ir", "Si", "Si", "Si", "Ge", "Ir", "Ge", "Ir", "Ge", "Ge", "Si", "Si", "Si", "Si", "Ge", "Ge", "Ge", "Ge", "Si", "Si", "Si", "Si", "Ge", "Ge", "Ge", "Ge", "Si", "Si", "Si", "Si", "Ge", "Ge", "Ge", "Ge", "Si", "Si", "Si", "Si", "Ge", "Ge", "Ge", "Ge", "Si", "Si", "Si", "Si", "Ge", "Ge", "Ge", "Ge", "Si", "Si", "Si", "Si", "Si", "Ge", "Ge", "Ge", "Ge", "Si", "Ge", "Si", "Ir", "Ir", "Ge", "Ge", "Si", "Ge", "Ir", "Ir", "Ir", "Ir", "Si", "Si", "Ir", "Ir", "Ir", "V", "V", "V", "Ir", "Ir", "Ir", "Ir", "Ir", "Ir", "V", "V", "V", "Ir", "Ir", "Ir", "Ir", "Ir", "Ir", "Ir", "Ir", "Ir", "V", "V", "V", "Ir", "Ir", "Ir", "Ir", "Ir", "Ir", "Ir", "Ir", "Ir", "V", "V", "V", "Ir", "Ir", "Ir"], "cartesian_positions_angstrom": [[-2.74, 5.515, -15.788], [1.768, 4.869, -15.753], [-0.83, 7.398, -15.722], [-5.326, 8.121, -15.711], [-0.118, 2.906, -15.754], [-3.379, 10.026, -15.705], [0.099, 0.499, -14.534], [2.192, 2.644, -14.481], [-2.234, 3.11, -14.438], [-5.177, 5.95, -14.332], [-0.521, 5.124, -14.338], [-3.112, 7.686, -14.203], [-2.648, 5.544, -13.23], [-0.335, 7.717, -13.154], [-5.625, 8.3, -13.026], [1.779, 4.977, -12.954], [0.108, 2.638, -12.921], [-3.514, 10.101, -12.94], [-0.081, 0.383, -11.906], [-2.059, 8.665, -11.9], [-0.413, 4.622, -11.94], [-4.233, 7.349, -11.252], [-1.678, 6.398, -11.128], [0.87, 6.555, -11.031], [-4.038, 5.018, -10.601], [0.18, 2.111, -10.351], [-3.867, 9.846, -10.384], [-5.721, 5.74, -9.092], [-1.812, 2.064, -9.035], [-2.378, 5.787, -8.984], [-5.778, 9.848, -8.984], [-5.836, 7.778, -7.695], [1.983, 3.985, -7.653], [-2.056, 7.779, -7.619], [-1.947, 3.929, -7.577], [3.957, 3.929, -6.275], [0.023, 3.935, -6.231], [-3.962, 3.896, -6.254], [-3.955, 7.849, -6.204], [0.0, 1.96, -4.852], [0.0, 5.881, -4.852], [-3.921, 5.881, -4.852], [-3.921, 9.802, -4.852], [-1.96, 9.802, -3.465], [1.96, 1.96, -3.465], [-1.96, 1.96, -3.465], [-1.96, 5.881, -3.465], [-5.881, 7.841, -2.079], [1.96, 3.921, -2.079], [-1.96, 3.921, -2.079], [-1.96, 7.841, -2.079], [-3.921, 3.921, -0.693], [-3.921, 7.841, -0.693], [3.921, 3.921, -0.693], [0.0, 3.921, -0.693], [-3.921, 5.881, 0.693], [-3.921, 9.802, 0.693], [0.0, 1.96, 0.693], [0.0, 5.881, 0.693], [-1.96, 1.96, 2.079], [-1.96, 5.881, 2.079], [-5.881, 5.881, 2.079], [1.96, 1.96, 2.079], [-1.96, 3.921, 3.465], [-1.96, 7.841, 3.465], [-5.881, 7.841, 3.465], [1.96, 3.921, 3.465], [3.921, 3.921, 4.852], [0.0, 3.921, 4.852], [0.0, 7.841, 4.852], [-3.921, 7.841, 4.852], [-1.843, 9.794, 7.07], [-0.473, 1.91, 6.378], [0.759, 5.93, 6.276], [-3.628, 5.908, 6.093], [-4.03, 9.819, 6.183], [-1.583, 4.622, 6.956], [-1.631, 7.838, 8.34], [-4.749, 10.241, 8.462], [-0.275, 5.634, 8.595], [-3.104, 6.006, 8.594], [1.485, 4.049, 8.908], [-2.909, 3.705, 9.051], [0.017, 1.355, 9.118], [-5.318, 7.016, 9.089], [-5.647, 9.106, 10.319], [-3.576, 11.038, 10.385], [2.055, 6.042, 10.456], [-0.81, 8.783, 10.536], [-0.328, 3.989, 10.695], [-2.68, 6.829, 10.72], [-0.617, 6.173, 11.613], [1.886, 3.576, 11.65], [-3.291, 8.793, 11.849], [0.096, 1.527, 11.897], [-2.662, 4.216, 11.968], [-5.328, 6.913, 11.873], [-3.631, 11.112, 13.134], [-1.0, 8.442, 13.168], [1.653, 5.88, 13.128], [-5.546, 9.175, 13.141], [-2.902, 6.504, 13.182], [-0.312, 3.983, 13.217], [1.931, 3.581, 14.521], [-0.633, 6.208, 14.48], [-3.279, 8.794, 14.513], [-0.008, 1.634, 14.5], [-2.629, 4.222, 14.511], [-5.231, 6.859, 14.485], [-5.557, 9.133, 15.858], [-0.346, 3.896, 15.893], [-2.966, 6.522, 15.883], [-3.599, 11.095, 15.869], [1.633, 5.859, 15.873], [-0.993, 8.503, 15.89], [-0.008, 1.616, 17.224], [-2.628, 4.224, 17.233], [-5.255, 6.854, 17.221], [1.945, 3.571, 17.207], [-0.662, 6.2, 17.217], [-3.279, 8.812, 17.232], [-3.606, 11.09, 18.579], [1.633, 5.866, 18.57], [-0.991, 8.495, 18.577], [-5.562, 9.14, 18.6], [-0.331, 3.895, 18.574], [-2.972, 6.517, 18.554], [1.964, 3.592, 19.94], [-0.699, 6.222, 19.912], [-3.264, 8.793, 19.96], [-0.002, 1.618, 19.92], [-2.627, 4.25, 19.931], [-5.24, 6.847, 19.977]]}}, {"contact_face": "(111)", "contact_strains_percent": [2.9, -1.0], "area_angstrom2": 76.9, "formula": "Ge43Ir54Si45V15", "electron_barrier_eV": 0.57, "hole_barrier_eV": 0.46, "interface_energy_J_per_m2": 0.73, "rough_electron_barriers_at_the_semiconductors_upper_and_lower_faces_from_the_field_in_its_middle_eV": [0.66, 0.48], "depth_of_the_deepest_atom_whose_bonding_differs_from_the_bulks_angstrom": 5.5, "k_mesh": [6, 2, 1], "largest_force_eV_per_angstrom": 0.117, "relaxation_settled": true, "thickest_mixed_layer_angstrom": 2.3, "contact_atoms": 69, "contact_atoms_over_3.6_angstrom_from_the_semiconductors": 37, "structure_from_the_learned_potential": {"lattice_angstrom": [[3.921, 3.921, 0.0], [-11.762, 7.841, 0.0], [5.837, -1.087, 36.299]], "species": ["V", "V", "V", "Ir", "Ir", "Ir", "Ir", "Ir", "Ir", "Ir", "Ir", "Ir", "V", "Ir", "Ir", "V", "Ir", "V", "Ir", "Ir", "Ir", "Ir", "Ir", "Ir", "Si", "Si", "Si", "Si", "Ge", "Si", "Ge", "Ir", "Ge", "Ge", "Ge", "Ge", "Ge", "Si", "Si", "Si", "Si", "Si", "Ge", "Ge", "Ge", "Ge", "Ge", "Si", "Si", "Si", "Si", "Si", "Ge", "Ge", "Ge", "Ge", "Ge", "Si", "Si", "Si", "Si", "Si", "Ge", "Ge", "Ge", "Ge", "Ge", "Si", "Si", "Si", "Si", "Si", "Ge", "Ge", "Ge", "Ge", "Ge", "Si", "Si", "Si", "Si", "Si", "Ge", "Ge", "Ge", "Ge", "Ge", "Si", "Si", "Si", "Si", "Si", "Ge", "Ge", "Ge", "Ge", "Ge", "Si", "Si", "Si", "Si", "Si", "Ge", "Ge", "Si", "Ge", "Ge", "Ir", "Si", "Ir", "Ir", "Ir", "Ir", "Ir", "Ge", "Ir", "Ir", "Ge", "Si", "Si", "Si", "Ir", "Ir", "Ir", "Ir", "Ir", "Ir", "Ir", "Ir", "Ir", "V", "V", "V", "V", "V", "V", "Ir", "Ir", "Ir", "Ir", "Ir", "Ir", "Ir", "Ir", "Ir", "V", "V", "V", "Ir", "Ir", "Ir", "Ir", "Ir", "Ir", "Ir", "Ir", "Ir"], "cartesian_positions_angstrom": [[1.28, 4.395, -13.414], [-3.901, 5.735, -13.371], [-9.193, 7.039, -13.332], [-7.866, 11.606, -13.439], [-0.633, 2.5, -13.437], [-3.256, 3.094, -13.431], [-9.795, 9.665, -13.41], [-1.311, 5.083, -13.411], [-7.198, 8.998, -13.359], [-1.981, 7.682, -13.346], [-6.535, 6.376, -13.338], [-4.578, 8.335, -13.336], [0.446, 1.305, -11.395], [-2.121, 2.013, -11.268], [-2.839, 4.63, -11.266], [-6.167, 7.92, -11.337], [2.389, 3.342, -11.258], [-0.802, 6.651, -11.324], [-6.798, 10.513, -11.202], [-0.179, 4.066, -11.216], [-8.762, 8.558, -11.182], [-8.117, 5.993, -11.179], [-5.447, 5.264, -11.105], [-3.504, 7.259, -11.027], [-0.593, 2.44, -9.468], [-9.924, 9.736, -9.292], [-2.279, 5.912, -9.243], [-5.721, 9.971, -9.194], [0.524, 5.504, -9.182], [-4.753, 6.381, -9.167], [-3.183, 9.04, -9.184], [-3.94, 4.133, -8.777], [1.929, 3.879, -7.744], [-1.623, 3.891, -7.808], [-5.87, 7.969, -7.716], [-9.756, 7.91, -7.681], [-2.126, 7.54, -7.452], [0.006, 0.015, -6.315], [-4.058, 7.85, -6.144], [-7.826, 7.843, -6.284], [0.099, 3.908, -6.167], [-3.883, 3.923, -6.328], [0.0, 1.96, -4.852], [-7.841, 5.881, -4.852], [-7.841, 9.802, -4.852], [0.0, 5.881, -4.852], [-3.921, 5.881, -4.852], [-5.881, 9.802, -3.465], [-1.96, 5.881, -3.465], [-5.881, 5.881, -3.465], [1.96, 1.96, -3.465], [-1.96, 1.96, -3.465], [-9.802, 7.841, -2.079], [-5.881, 3.921, -2.079], [-5.881, 7.841, -2.079], [1.96, 3.921, -2.079], [-1.96, 3.921, -2.079], [-3.921, 7.841, -0.693], [0.0, 3.921, -0.693], [-3.921, 3.921, -0.693], [-7.841, 7.841, -0.693], [0.0, 0.0, -0.693], [-7.841, 5.881, 0.693], [0.0, 5.881, 0.693], [-3.921, 5.881, 0.693], [-7.841, 9.802, 0.693], [0.0, 1.96, 0.693], [-1.96, 5.881, 2.079], [1.96, 1.96, 2.079], [-1.96, 1.96, 2.079], [-5.881, 5.881, 2.079], [-5.881, 9.802, 2.079], [-5.881, 3.921, 3.465], [1.96, 3.921, 3.465], [-1.96, 3.921, 3.465], [-5.881, 7.841, 3.465], [-9.802, 7.841, 3.465], [0.0, 3.921, 4.852], [-7.841, 7.841, 4.852], [0.0, 0.0, 4.852], [-3.921, 3.921, 4.852], [-3.921, 7.841, 4.852], [-0.014, 5.887, 6.236], [-7.863, 9.788, 6.282], [-0.002, 1.948, 6.229], [-3.867, 5.882, 6.238], [-7.868, 5.892, 6.241], [-5.858, 5.878, 7.549], [-1.968, 1.982, 7.592], [-9.857, 9.706, 7.676], [-5.895, 9.825, 7.687], [-1.924, 5.915, 7.694], [1.836, 3.906, 8.881], [-5.771, 7.796, 8.937], [-1.953, 3.898, 9.041], [-5.806, 4.028, 9.04], [-9.828, 7.792, 9.223], [-7.689, 7.83, 10.337], [-3.869, 7.865, 10.373], [-0.001, 3.904, 10.447], [-3.851, 4.068, 10.472], [3.372, 3.724, 10.669], [-8.276, 5.931, 11.618], [-0.209, 6.006, 11.772], [-8.024, 9.543, 11.843], [-3.489, 6.045, 11.901], [0.933, 2.169, 11.994], [-10.311, 7.471, 11.996], [2.158, 4.754, 12.368], [-1.664, 6.383, 13.753], [-2.787, 2.25, 13.937], [-8.788, 8.827, 13.995], [-8.726, 5.882, 13.988], [-0.167, 1.17, 14.047], [-6.724, 7.496, 14.095], [-4.438, 6.567, 14.091], [1.48, 3.359, 14.157], [-0.985, 3.936, 14.227], [-7.203, 10.683, 14.205], [-2.858, 8.392, 14.284], [-4.009, 4.261, 14.35], [-6.681, 9.276, 16.125], [-5.392, 4.008, 16.29], [-0.698, 5.394, 16.297], [-4.102, 8.614, 16.333], [-0.112, 2.694, 16.356], [-2.754, 3.452, 16.395], [-9.296, 10.002, 16.388], [-11.173, 8.005, 16.401], [-5.982, 6.668, 16.385], [1.961, 4.785, 16.282], [-8.607, 7.284, 16.37], [-3.312, 6.03, 16.396], [-5.57, 8.102, 18.49], [-4.217, 2.906, 18.53], [1.05, 1.66, 18.492], [-10.075, 6.808, 18.47], [-4.863, 5.484, 18.504], [0.379, 4.264, 18.493], [-8.124, 8.818, 18.474], [-2.953, 7.496, 18.518], [-1.6, 2.308, 18.546], [-7.475, 6.194, 18.503], [-2.207, 4.926, 18.53], [2.998, 3.598, 18.538], [-6.356, 5.112, 20.661], [-1.122, 3.808, 20.668], [-7.668, 10.346, 20.661], [-7.04, 7.732, 20.687], [-1.817, 6.419, 20.748], [-0.516, 1.198, 20.739], [-5.054, 9.671, 20.701], [-3.748, 4.441, 20.734], [1.448, 3.147, 20.72], [-4.437, 7.048, 20.694], [0.793, 5.748, 20.733], [-9.663, 8.355, 20.655]]}, "structure_relaxed_in_r2scan": {"lattice_angstrom": [[3.921, 3.921, 0.0], [-11.762, 7.841, 0.0], [5.845, -1.072, 36.275]], "species": ["V", "V", "V", "Ir", "Ir", "Ir", "Ir", "Ir", "Ir", "Ir", "Ir", "Ir", "V", "Ir", "Ir", "V", "Ir", "V", "Ir", "Ir", "Ir", "Ir", "Ir", "Ir", "Si", "Si", "Si", "Si", "Ge", "Si", "Ge", "Ir", "Ge", "Ge", "Ge", "Ge", "Ge", "Si", "Si", "Si", "Si", "Si", "Ge", "Ge", "Ge", "Ge", "Ge", "Si", "Si", "Si", "Si", "Si", "Ge", "Ge", "Ge", "Ge", "Ge", "Si", "Si", "Si", "Si", "Si", "Ge", "Ge", "Ge", "Ge", "Ge", "Si", "Si", "Si", "Si", "Si", "Ge", "Ge", "Ge", "Ge", "Ge", "Si", "Si", "Si", "Si", "Si", "Ge", "Ge", "Ge", "Ge", "Ge", "Si", "Si", "Si", "Si", "Si", "Ge", "Ge", "Ge", "Ge", "Ge", "Si", "Si", "Si", "Si", "Si", "Ge", "Ge", "Si", "Ge", "Ge", "Ir", "Si", "Ir", "Ir", "Ir", "Ir", "Ir", "Ge", "Ir", "Ir", "Ge", "Si", "Si", "Si", "Ir", "Ir", "Ir", "Ir", "Ir", "Ir", "Ir", "Ir", "Ir", "V", "V", "V", "V", "V", "V", "Ir", "Ir", "Ir", "Ir", "Ir", "Ir", "Ir", "Ir", "Ir", "V", "V", "V", "Ir", "Ir", "Ir", "Ir", "Ir", "Ir", "Ir", "Ir", "Ir"], "cartesian_positions_angstrom": [[1.313, 4.391, -13.366], [-3.882, 5.739, -13.369], [-9.182, 7.042, -13.313], [-7.846, 11.593, -13.458], [-0.631, 2.482, -13.443], [-3.254, 3.11, -13.419], [-9.799, 9.645, -13.423], [-1.305, 5.076, -13.42], [-7.179, 8.976, -13.381], [-1.974, 7.669, -13.359], [-6.522, 6.375, -13.334], [-4.574, 8.327, -13.333], [0.451, 1.296, -11.388], [-2.094, 2.017, -11.268], [-2.827, 4.646, -11.268], [-6.19, 7.924, -11.312], [2.407, 3.331, -11.26], [-0.784, 6.64, -11.299], [-6.785, 10.492, -11.226], [-0.166, 4.072, -11.223], [-8.764, 8.558, -11.18], [-8.102, 5.996, -11.19], [-5.439, 5.257, -11.101], [-3.496, 7.261, -11.016], [-0.598, 2.486, -9.447], [-9.941, 9.754, -9.288], [-2.23, 5.879, -9.209], [-5.71, 10.025, -9.21], [0.552, 5.463, -9.215], [-4.734, 6.381, -9.175], [-3.179, 9.049, -9.177], [-3.947, 4.136, -8.832], [1.887, 3.86, -7.708], [-1.672, 3.881, -7.751], [-5.869, 7.987, -7.743], [-9.764, 7.933, -7.669], [-2.091, 7.53, -7.443], [-0.003, 0.014, -6.305], [-4.044, 7.853, -6.155], [-7.825, 7.846, -6.281], [0.07, 3.91, -6.138], [-3.858, 3.918, -6.31], [0.0, 1.96, -4.852], [-7.841, 5.881, -4.852], [-7.841, 9.802, -4.852], [0.0, 5.881, -4.852], [-3.921, 5.881, -4.852], [-5.881, 9.802, -3.465], [-1.96, 5.881, -3.465], [-5.881, 5.881, -3.465], [1.96, 1.96, -3.465], [-1.96, 1.96, -3.465], [-9.802, 7.841, -2.079], [-5.881, 3.921, -2.079], [-5.881, 7.841, -2.079], [1.96, 3.921, -2.079], [-1.96, 3.921, -2.079], [-3.921, 7.841, -0.693], [0.0, 3.921, -0.693], [-3.921, 3.921, -0.693], [-7.841, 7.841, -0.693], [0.0, 0.0, -0.693], [-7.841, 5.881, 0.693], [0.0, 5.881, 0.693], [-3.921, 5.881, 0.693], [-7.841, 9.802, 0.693], [0.0, 1.96, 0.693], [-1.96, 5.881, 2.079], [1.96, 1.96, 2.079], [-1.96, 1.96, 2.079], [-5.881, 5.881, 2.079], [-5.881, 9.802, 2.079], [-5.881, 3.921, 3.465], [1.96, 3.921, 3.465], [-1.96, 3.921, 3.465], [-5.881, 7.841, 3.465], [-9.802, 7.841, 3.465], [0.0, 3.921, 4.852], [-7.841, 7.841, 4.852], [0.0, 0.0, 4.852], [-3.921, 3.921, 4.852], [-3.921, 7.841, 4.852], [-0.019, 5.89, 6.233], [-7.854, 9.785, 6.285], [-0.001, 1.945, 6.225], [-3.866, 5.883, 6.237], [-7.864, 5.898, 6.238], [-5.853, 5.881, 7.544], [-1.97, 1.993, 7.576], [-9.857, 9.704, 7.671], [-5.882, 9.827, 7.687], [-1.922, 5.918, 7.697], [1.842, 3.915, 8.849], [-5.739, 7.797, 8.924], [-1.96, 3.897, 9.038], [-5.808, 4.036, 9.041], [-9.786, 7.787, 9.239], [-7.643, 7.794, 10.311], [-3.864, 7.876, 10.383], [0.003, 3.888, 10.424], [-3.856, 4.07, 10.47], [3.297, 3.684, 10.677], [-8.329, 5.948, 11.606], [-0.201, 6.004, 11.765], [-8.066, 9.477, 11.836], [-3.528, 6.056, 11.905], [0.994, 2.161, 11.98], [-10.425, 7.412, 12.012], [2.106, 4.756, 12.363], [-1.667, 6.39, 13.749], [-2.818, 2.244, 13.959], [-8.958, 8.799, 13.967], [-8.762, 5.858, 13.978], [-0.217, 1.171, 14.043], [-6.758, 7.566, 14.125], [-4.462, 6.581, 14.096], [1.438, 3.349, 14.155], [-1.018, 3.93, 14.22], [-7.326, 10.643, 14.224], [-2.868, 8.401, 14.241], [-4.025, 4.282, 14.352], [-6.624, 9.292, 16.138], [-5.394, 3.986, 16.282], [-0.677, 5.39, 16.289], [-4.068, 8.621, 16.326], [-0.102, 2.684, 16.364], [-2.748, 3.46, 16.383], [-9.269, 10.013, 16.363], [-11.122, 8.009, 16.372], [-5.962, 6.675, 16.376], [1.995, 4.789, 16.277], [-8.574, 7.3, 16.331], [-3.304, 6.02, 16.378], [-5.557, 8.112, 18.471], [-4.218, 2.915, 18.498], [1.072, 1.663, 18.462], [-10.05, 6.845, 18.465], [-4.851, 5.507, 18.484], [0.385, 4.263, 18.496], [-8.102, 8.827, 18.454], [-2.948, 7.491, 18.508], [-1.594, 2.315, 18.54], [-7.458, 6.2, 18.497], [-2.187, 4.934, 18.526], [3.003, 3.594, 18.526], [-6.358, 5.106, 20.651], [-1.121, 3.816, 20.664], [-7.642, 10.359, 20.645], [-7.02, 7.723, 20.656], [-1.795, 6.418, 20.718], [-0.503, 1.203, 20.72], [-5.047, 9.681, 20.68], [-3.739, 4.446, 20.706], [1.47, 3.155, 20.701], [-4.416, 7.062, 20.673], [0.811, 5.754, 20.715], [-9.636, 8.372, 20.64]]}}], "notes_on_the_results": {"notes": ["in 3 of its 4 cells the two crystals have mixed, so the interface isn't abrupt: the barrier there is that of the mixed layer found, and not of the contact's own crystal and face, and the interface energy includes the heat of that reaction, as far as this thin cell and short search let it go", "the search could add or remove atoms at the chemical potentials given, as if from a reservoir, and the interface energy includes what that gained; had the two crystals been their only source, with pure elements left over, the same cells would give 0.82 J/m², or less if those elements reacted in turn"]}, "run_times": ["structure search with the learned potential PET-MAD, 4 runs (124 to 159 atoms): 729 to 899 s each on 16 vCPUs (AMD EPYC).", "r²SCAN relaxation in our DFT code, 4 runs (124 to 159 atoms): 105 to 270 s each on 16 vCPUs (AMD EPYC).", "r²SCAN single point in our DFT code (124 atoms): 444 s on 16 vCPUs (AMD EPYC).", "r²SCAN single point in our DFT code, 3 runs (133 to 159 atoms): 194 to 322 s each on 16 vCPUs (AMD EPYC)."]}